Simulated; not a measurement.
{"property": "capture of carriers at a defect's level", "host": "rutile TiO₂", "formula": "TiO2", "space_group": "P4_2/mnm", "defect": "Pt on a site of Ti", "symbol": "Pt_Ti", "level": "(0/-1)", "series": ["Capture at the levels of Pt_Ti in rutile TiO₂", "Capture at the (0/-1) level of Pt_Ti in rutile TiO₂, alone and with a neighbouring defect", "Capture at the (0/-1) level of defects on a site of Ti in rutile TiO₂", "Capture at the (0/-1) level of Pt on a cation's site, in several hosts"], "method": "Every value is calculated by DFT, and not measured, in our plane-wave PAW DFT code. Each is under its method's name: the screened hybrid HSE06; DD-r²SCAN, which is r²SCAN with a share of 1/ε∞ = 0.143 of unscreened exact exchange; the middle-range hybrid HISS; or plain r²SCAN, whose gap is too narrow. The cell has 144 sites, on r²SCAN's lattice, with one mean-value k-point and smooth cutoffs centred on 510 eV (HSE06 and HISS) and 570 eV (DD-r²SCAN and r²SCAN). Each charge's start came from a search of many sites, shapes and spins in r²SCAN and HSE06. HSE06 relaxed those starts. To find two states that a downhill path joins, one charge's structure is then given the other charge and relaxed. Each method relaxed both states at those spins, and followed each along the line through the minima, with closed shells kept unpolarised. Lower electronic states were searched for at both minima's structures, and not at the other points. The points take a looser SCF tolerance than the default, which moved a test's energy by under 0.2 meV. Where the carrier leaves its orbital on the defect, the difference of the two curves is extended as a straight line. Levels have Kumagai and Oba's correction (Phys. Rev. B 89, 195205), and count from that method's own band edges. The ions beyond the cell are added, as a second vibration that a point charge displaces, to the relaxation energies, Huang–Rhys factors, light, barriers and cross-sections. Cross-sections follow Alkauskas, Yan and Van de Walle (Phys. Rev. B 90, 075202), on each method's anharmonic curves. All take HSE06's electron–phonon coupling with the bands within 26 meV of the edge, uncorrected for the cell's charge, and a point charge's Sommerfeld factor at HSE06's harmonic mean mass. That analysis is by our own code. There is no spin–orbit coupling, dispersion term, vibrational entropy or narrowing of the gap by vibrations.", "lab_check": {"result": "This kind missed most of the marks that were set before it was compared with measurements. Only its levels passed. The figures are HSE06's, mostly for Si, Ge and GaN, and no gate oxide or silicon nitride was checked.", "levels": "Passed in HSE06 and DD-r²SCAN, and missed in the other two. 55 of 57 were found, and missed by 0.13 eV on average (10% of the gap), and by up to 0.67. DD-r²SCAN's missed by 0.13, HISS's by 0.18 and r²SCAN's by 0.28. Differences within a host missed by 0.14 eV, which is 90% of their mean size, though those over 0.2 eV had the right sign in 93% of pairs. The only three in oxides (Ga₂O₃ and ZnO) were all about 0.4 eV too shallow (34 to 71% of their depth). HSE06's gaps of GaN and AlN are 8% too narrow, and the other hybrids' 5 to 16% too wide. Oxides' gaps may be further off.", "relaxation_energies": "Missed. 20 were too large by 0.17 eV on average (53% of the measured mean), as an offset and not a factor, and the other hybrids' were larger still. In GaN about 0.07 eV of that comes from how the measured ones are defined. Changes within a host were good to 28%, and those over 0.1 eV had the right sign in 96% of pairs. Ten phonon energies were 37% too low, largely as they leave out the ions beyond the cell.", "light": "Missed. All 16 energies were too low, by 0.45 eV on average (17%; DD-r²SCAN's missed by 12% and HISS's by 11%) and by up to 1.3 in ZnO, though changes over 0.2 eV within a host all had the right sign. Ten widths in GaN were within 11% on average, but their order was unreliable.", "cross_sections": "Missed badly. 30 of 44 got a value. The 16 that release under three times their relaxation energy were off by a median factor of 10, and by up to 10⁵. The other 14 were off by a median factor of about 6,000, and by up to 10¹⁰ or more, nearly all too low, as were all 7 at attractive centres.", "barriers": "Missed. The cross-sections' own had a value for only 11, which missed by 0.02 eV on average, or as much as their size. Of the 16 classical barriers on the curves, 8 were under 0.1 eV, and the rest were 0.12 to 2.3 eV. So a high barrier or a small cross-section here doesn't show that the real capture is slow."}, "known_error": "A random sample, of 69 levels of 25 defects, was repeated in HSE06 in a cell about twice as large, at one k-point. In gaps over 2 eV the levels moved by 0.3% of the gap on average, the relaxation energies by 1.5% of their mean and the barriers by 5% of theirs. In narrower gaps those were 1.3%, 7% and 27%, the last mostly in a few cases. Cross-sections typically moved under twofold, but at worst by over 10⁵ (in Ge). By the later, fuller set of those repeats, about one in nine distances between the minima, and one in seven Huang–Rhys factors, moved by 10% or more. Searching 26 crossings in all coordinates changed their barriers by about 20% of their mean, and lowered 5 by over 0.1 eV. In a small cell, VASP's HSE06 repeated 172 sums of the two relaxation energies to 0.3% of their mean in the wider gaps, and to 0.5% in the narrower. In one more it ended in another electronic state, and was 55% higher. A barrier that rests on an extended curve is rough. Searching 47 defects again, with three times the random moves, found a state that was over 0.1 eV lower at 5 of their 154 stable charges (3%), all in oxides.", "definitions": "Q is the mass-weighted distance along the straight line from the higher charge's minimum (x = 0) to the lower's (x = 1). A charge's relaxation energy is its energy at the other's structure above its own minimum. Its phonon energy is from the cell's curvature along Q about that minimum, and its Huang–Rhys factor counts the phonons in its relaxation. A barrier on the curves is the least classical energy at which the two states meet, with the carrier at its band's edge. Tunnelling or a crossing off the line can make a real activation energy far lower, and a repulsive centre's field adds to it. Marcus's is (released − λ)²/4λ, for the mean relaxation energy λ, where the two are within twofold. A capture is inverted if it releases more than the final charge's relaxation energy. Light's energies are vertical ones, between the level and that band's edge. They're given where they lie in the gap and both charges keep the carrier on the defect, and don't show that it glows. A width is at half height, for a Gaussian. It takes one vibration along the line for all those in the cell, and so is narrower than they would give wherever soft and stiff ones both take part. A cross-section is for direct capture by many phonons alone, into one final structure, and is the coefficient over √(3kT/m), with the density-of-states mass. It leaves out capture through excited or hydrogen-like states, other vibrations, Auger capture and light, so a real one can be far larger. The carrier is taken to be in its band, though many oxides trap holes by themselves. A host's atom between the sites, with an empty site beside it, has sometimes just swung aside by about 1 Å, with its bonds whole. A small v is a vacancy.", "notes_with_values_in_HSE06_unless_they_name_another_method": ["This host has a very soft polar vibration, so its values depend more than most on the cell and the lattice.", "In this host HSE06 traps a hole with no defect, about 0.23 eV from its band's edge, and an electron about 0.21 eV from its own. So a defect binds one only by as much as its level is deeper than that."], "band_gap_eV": {"HSE06": 3.42, "DD-r²SCAN": 3.47, "HISS": 4.16, "r²SCAN": 2.22}, "level_above_valence_band_eV": {"HSE06": 2.88, "DD-r²SCAN": 2.85, "HISS": 3.47, "r²SCAN": 1.99}, "distance_between_the_minima_u½Å": {"HSE06": 2.26, "DD-r²SCAN": 1.78, "HISS": 1.25, "r²SCAN": 1.17}, "longest_move_of_an_atom_Å": {"HSE06": 0.12, "DD-r²SCAN": 0.09, "HISS": 0.15, "r²SCAN": 0.05}, "part_of_each_relaxation_energy_from_ions_beyond_the_cell_eV": 0.26, "states": [{"charge": 0, "net_spin_μB": 0, "structure_in_HSE06": "One Pt lies on a 6-fold site of Ti, with 6 O at 1.98 to 2.00 Å.", "relaxation_energy_eV": {"HSE06": 0.82, "DD-r²SCAN": 0.74, "HISS": 1.14, "r²SCAN": 0.47}, "phonon_energy_meV": {"HSE06": 31, "DD-r²SCAN": 36, "HISS": 71, "r²SCAN": 37}, "Huang_Rhys_factor": {"HSE06": 21.0, "DD-r²SCAN": 16.0, "HISS": 15.0, "r²SCAN": 8.6}}, {"charge": -1, "net_spin_μB": 1, "structure_in_HSE06": "One Pt lies on a 6-fold site of Ti, with 6 O at 2.02 to 2.09 Å.", "relaxation_is_a_rough_one_from_an_extended_curve_in": "HSE06, DD-r²SCAN, HISS and r²SCAN", "relaxation_energy_eV": {"HSE06": 0.6, "DD-r²SCAN": 0.55, "HISS": 0.74, "r²SCAN": 0.42}, "phonon_energy_meV": {"HSE06": 25, "DD-r²SCAN": 29, "HISS": 60, "r²SCAN": 31}, "Huang_Rhys_factor": {"HSE06": 16.0, "DD-r²SCAN": 13.0, "HISS": 11.0, "r²SCAN": 7.9}}], "electron_capture": {"reaction": "Pt_Ti(0) + e⁻ → Pt_Ti(-1)", "centre": "neutral", "energy_released_eV": {"HSE06": 0.54, "DD-r²SCAN": 0.63, "HISS": 0.69, "r²SCAN": 0.23}, "barrier_rests_on_an_extended_curve_in": "HSE06, DD-r²SCAN, HISS and r²SCAN", "barrier_on_the_curves_eV": {"HSE06": 0.0, "DD-r²SCAN": 0.0, "HISS": 0.0, "r²SCAN": 0.02}, "Marcus's_barrier_eV": {"HSE06": 0.01, "DD-r²SCAN": 0.0, "HISS": 0.02, "r²SCAN": 0.03}, "absorbed_light_that_frees_the_carrier_eV": {"HSE06": 1.36, "DD-r²SCAN": 1.37, "HISS": 1.83, "r²SCAN": 0.7}, "direct_multiphonon_cross_section_at_300_K_cm²": {"HSE06": 2.9e-15, "DD-r²SCAN": 1.8e-15, "HISS": 7.9e-16, "r²SCAN": 4.5e-16}, "its_range_among_the_hybrids_in_decades": 0.6, "in_HSE06": {"coupling_eV_per_u½Å": 0.016, "coupling_taken_at": "Pt_Ti(-1)", "Sommerfeld_factor_at_300_K": 1.0, "coefficient_at_300_K_cm³_per_s": 3.6e-08, "cross_section_cm²": {"150 K": 4.6e-15, "450 K": 2.2e-15}, "its_activation_energy_near_300_K_eV": -0.02}}, "hole_capture": {"reaction": "Pt_Ti(-1) + h⁺ → Pt_Ti(0)", "centre": "attractive", "energy_released_eV": {"HSE06": 2.88, "DD-r²SCAN": 2.85, "HISS": 3.47, "r²SCAN": 1.99}, "Marcus's_barrier_eV": {"HSE06": 1.67, "DD-r²SCAN": 1.88, "HISS": 1.69, "r²SCAN": 1.34}, "emitted_light_eV": {"HSE06": 2.06, "DD-r²SCAN": 2.11, "HISS": 2.32, "r²SCAN": 1.51}, "its_width_at_0_K_eV": {"HSE06": 0.49, "DD-r²SCAN": 0.5, "HISS": 0.71, "r²SCAN": 0.43}, "doubts_on_the_cross_section": "In HSE06 the capture releases over three times its relaxation energy, where one vibration gives far too little, and other routes usually take over. The coupling along the line is very weak, as it is where symmetry forbids it, so other vibrations, or a band just past the edge, may carry the capture. An attractive centre often captures much faster through its hydrogen-like states.", "direct_multiphonon_cross_section_at_300_K_cm²": {"HSE06": "under 1e-24", "DD-r²SCAN": "under 1e-24", "HISS": "under 1e-24", "r²SCAN": "under 1e-24"}, "in_HSE06": {"coupling_eV_per_u½Å": 0.0001, "coupling_taken_at": "Pt_Ti(-1)", "Sommerfeld_factor_at_300_K": 1.3}}, "agreement_between_methods": {"the_level_lies": {"in the gap's upper half": "HSE06, DD-r²SCAN, HISS and r²SCAN"}, "the_lower_barrier_on_the_curves_is": {"the electron's": "HSE06, DD-r²SCAN, HISS and r²SCAN"}, "the_electron's_capture_is": {"not inverted": "HSE06, HISS and r²SCAN", "inverted": "DD-r²SCAN"}, "the_hole's_capture_is": {"inverted": "HSE06, DD-r²SCAN, HISS and r²SCAN"}, "range_of_λ_among_the_hybrids_as_percent_of_its_mean": 39}, "atoms_in_HSE06": {"orbital_that_takes_the_carrier": "By Löwdin's projections at x = 0.5 and one k-point, which can make like atoms differ, it has 26% on Pt1 (mostly d), 11% on Ti2 (mostly d), 11% on Ti3 (mostly d), 9% on Ti5 (mostly d) and 9% on Ti4 (mostly d), and 8% on the half of the atoms that is furthest from the defect.", "bonds_and_near_distances_that_change_most_Å_from_0_to_-1": ["Ti5–O2 1.992 → 1.878", "O1–Ti4 1.992 → 1.879", "O7–Ti1 1.922 → 2.034", "O8–Ti6 2.046 → 1.937", "O2–Pt1 1.985 → 2.087", "O1–Pt1 1.985 → 2.087"], "columns": "atom | place at x = 0, in Å from the defect's middle | move to x = 1, in Å | moments at x = 0 and 1, in μB | Bader charges likewise", "nearest_atoms": ["Pt1 | 0.00 0.00 0.00 | 0.00 0.00 0.00 | 0.00 0.46 | 1.77 1.55", "Ti1 | -0.06 -0.04 -2.98 | 0.07 0.08 0.04 | 0.00 0.02 | 2.46 2.45", "Ti2 | -2.26 -2.24 1.50 | -0.05 -0.06 -0.04 | 0.00 0.08 | 2.45 2.43", "Ti3 | 2.24 2.25 -1.50 | 0.06 0.06 0.04 | 0.00 0.08 | 2.45 2.43", "O7 | -1.41 -1.41 -2.96 | 0.00 0.00 0.00 | 0.00 0.00 | -1.23 -1.23", "Ti4 | -2.37 -2.33 -1.47 | 0.05 0.03 0.01 | 0.00 0.07 | 2.45 2.43", "Ti5 | 2.33 2.37 1.47 | -0.03 -0.04 -0.01 | 0.00 0.07 | 2.45 2.43", "O8 | -3.19 -3.19 -2.96 | -0.01 -0.01 -0.02 | 0.00 0.00 | -1.23 -1.24", "Ti6 | -4.64 -4.63 -2.95 | 0.08 0.06 0.00 | 0.00 0.01 | 2.46 2.45"]}, "curves_in_HSE06": {"columns": "x | Q in u½Å | the cell's energy in eV above its own minimum, of Pt_Ti(0) | of Pt_Ti(-1). Brackets mark a point that the curve leaves out, as one charge's electrons are changing their state there or before it, and a dash one that wasn't obtained.", "points": ["-1.82 | -4.12 | 2.634 | –", "-1.39 | -3.15 | 1.430 | –", "-0.95 | -2.16 | 0.626 | –", "-0.49 | -1.11 | 0.154 | (0.625)", "0.00 | 0.00 | 0.000 | (0.318)", "0.25 | 0.57 | 0.037 | 0.187", "0.50 | 1.13 | 0.145 | 0.087", "0.75 | 1.70 | 0.320 | 0.023", "1.00 | 2.26 | 0.561 | 0.000", "1.63 | 3.68 | 1.458 | 0.173", "2.14 | 4.85 | 2.543 | 0.639", "2.63 | 5.95 | 3.911 | 1.435", "3.10 | 7.02 | 5.636 | 2.636"]}, "host_crystal": {"primitive_cell_Å": ["0.0000 0.0000 2.9532", "4.5962 0.0000 0.0000", "0.0000 4.5962 0.0000"], "supercell_matrix": [[3, 0, 2], [-3, 2, 0], [-3, 0, 2]], "nearest_image_Å": 12.8, "means_over_directions_in_r²SCAN": {"optical_permittivity": 7.0, "static_permittivity": 562.0, "mean_longitudinal_optical_phonon_meV": 95}, "masses_of_one_band_and_valley_in_HSE06": {"electron": {"density_of_states": 0.89, "harmonic_mean": 0.84}, "hole": {"density_of_states": 2.6, "harmonic_mean": 2.6}}}, "run_times": ["HSE06 relaxation and search for lower electronic states in our DFT code, 3 runs (144 atoms): 28 to 34 s each on one H100.", "HSE06 in our DFT code: both charges' relaxations, the points of both curves, and the searches for lower electronic states (144 atoms): 169 s on one H100.", "HSE06 relaxation of the perfect supercell, and band edges in the primitive cell, in our DFT code (144 atoms): 18 s on one H200.", "HSE06 electron–phonon couplings with the band edges in our DFT code (144 atoms): 118 s on one H100.", "DD-r²SCAN in our DFT code: both charges' relaxations, the points of both curves, and the searches for lower electronic states (144 atoms): 212 s on one H100.", "DD-r²SCAN relaxation of the perfect supercell, and band edges in the primitive cell, in our DFT code (144 atoms): 15 s on one H100.", "HISS in our DFT code: both charges' relaxations, the points of both curves, and the searches for lower electronic states (144 atoms): 215 s on one H100.", "HISS relaxation of the perfect supercell, and band edges in the primitive cell, in our DFT code (144 atoms): 29 s on one H100.", "r²SCAN in our DFT code: both charges' relaxations, the points of both curves, and the searches for lower electronic states (144 atoms): 1,079 s on 32 vCPUs (AMD EPYC 9755).", "r²SCAN relaxation of the perfect supercell, and band edges in the primitive cell, in our DFT code (144 atoms): 21 s on 32 vCPUs (AMD EPYC 9755)."]}